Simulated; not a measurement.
{"formula": "Ba3Gd2P4S16", "space_group": "Pbcn", "property": "relaxed structure and ground state", "method": {"name": "rev-vdW-DF2", "program": "VASP 6.6.1", "in_general": "The crystal is relaxed with density functional theory in VASP, a plane-wave PAW code, using rev-vdW-DF2, a nonlocal van der Waals functional, with spin. DFT starts from a learned potential's guess (PET-MAD or PET-OMat) where that lies near the starting structure, and from the starting structure too where the guess goes far. A few collinear magnetic orders are tried wherever a moment survives, and the relaxation keeps the starting symmetry unless such an order lowers it. All this is at 0 K, for perfectly ordered crystals, without zero-point energy, spin–orbit coupling or a Hubbard U. VASP gives the energies, forces and stresses, and our own optimiser moves the atoms and the cell, with the stress corrected for the finite cutoff."}, "structure": {"cell": {"a": 19.087, "b": 10.264, "c": 12.65}, "sites": [["Ba", "4c", 0, 0.1188, 0.25], ["Ba", "8d", 0.2283, 0.2142, 0.6129], ["Gd", "8d", 0.0743, 0.3708, 0.8879], ["P", "8d", 0.1039, 0.4957, 0.14], ["P", "8d", 0.1309, 0.0569, 0.9536], ["S", "8d", 0.0161, 0.3866, 0.1005], ["S", "8d", 0.0307, 0.116, 0.9152], ["S", "8d", 0.0697, 0.3165, 0.6682], ["S", "8d", 0.1461, 0.0655, 0.1166], ["S", "8d", 0.1497, 0.1242, 0.3961], ["S", "8d", 0.1541, 0.433, 0.2709], ["S", "8d", 0.1708, 0.4942, 0.5142], ["S", "8d", 0.1939, 0.2033, 0.8886]], "relaxed_in": "rev-vdW-DF2", "starting_structure": "a measured one from the Crystallography Open Database", "before_relaxation": {"space_group": "Pbcn", "cell": {"a": 19.127, "b": 10.28, "c": 12.648}, "sites": [["Ba", "4c", 0, 0.1196, 0.25], ["Ba", "8d", 0.2279, 0.2108, 0.6111], ["Gd", "8d", 0.0737, 0.3714, 0.8871], ["P", "8d", 0.1032, 0.4957, 0.1396], ["P", "8d", 0.131, 0.0597, 0.9517], ["S", "8d", 0.0167, 0.3871, 0.1005], ["S", "8d", 0.032, 0.1165, 0.9139], ["S", "8d", 0.0699, 0.3188, 0.6674], ["S", "8d", 0.1464, 0.0685, 0.1126], ["S", "8d", 0.1505, 0.1185, 0.3946], ["S", "8d", 0.1529, 0.4325, 0.2688], ["S", "8d", 0.1688, 0.4931, 0.5148], ["S", "8d", 0.193, 0.205, 0.8859]]}}, "values": {"volume_Å3_per_atom": 24.78, "density_g_per_cm3": 3.65, "formation_energy_eV_per_atom": -1.255, "band_gap_eV": 1.41, "least_direct_gap_eV": 1.41, "magnetic_order": "antiferromagnetic", "net_spin_moment_μB_per_formula_unit": 0.0, "largest_atomic_spin_moment_μB": 6.89}, "measured": ["The calculation began from the structure of COD 4000672 (Klawitter et al., Chemistry of Materials, 2005, doi:10.1021/cm051860n)."], "notes_on_the_results": {"notes": ["Relaxed Ba₃Gd₂P₄S₁₆: space group Pbcn, 100 atoms in the primitive cell, 24.78 Å³ per atom, 3.65 g/cm³", "Neighbours: Ba1 has 8 S at 3.24 to 3.40 Å. Ba2 has 9 S at 3.22 to 3.55 Å. Gd has 8 S at 2.77 to 3.03 Å. P1 and P2 have 4 S at 2.02 to 2.09 Å. S1 and S3 have 1 P at 2.07 to 2.08 Å, 2 Gd at 2.84 to 3.03 Å and 1 Ba at 3.28 to 3.35 Å. S2 and S6 have 1 P at 2.02 to 2.06 Å, 1 Gd at 2.77 to 2.93 Å and 1 Ba at 3.24 to 3.36 Å. S4 has 1 P at 2.08 Å and 3 Ba (1 at 3.27, 1 at 3.30 and 1 at 3.31 Å). S5 has 1 P at 2.03 Å and 2 Ba at 3.26 and 3.40 Å. S7 and S8 have 1 P at 2.04 to 2.09 Å, 1 Gd at 2.81 to 2.86 Å and 2 Ba at 3.22 to 3.55 Å. The shortest Ba–P distance is 3.82 Å.", "Formation energy: −1.255 eV per atom, from bcc Ba (space group Im-3m), hcp Gd (space group P6_3/mmc, antiferromagnetic in rev-vdW-DF2, unlike the real metal), black P (space group Cmce; measured enthalpies usually start from red P or else from white P, which lies higher) and orthorhombic S₈ (space group Fddd).", "Magnetism: antiferromagnetic, with no net moment. Spins are parallel out to 4.50 Å, and opposed in all of the Gd–Gd pairs at 4.81 Å. The spins form (010) layers 2.5 to 2.7 Å apart, two up and two down. The moments within atomic spheres, whose radii are about 0.4 of each atom's shortest bond and so grow with it, are Gd ±6.89 μB. A doubled cell would be over our limit of 80 atoms, so spins that are one cell apart were parallel in every start.", "This is the lowest state found from five collinear starts. On the structure relaxed from parallel spins, rougher runs with fewer k-points give the states these energies in meV per Gd, by the share of Gd–Gd pairs that are opposed: this order (none at 4.50 Å, all at 4.81 Å and all at 8.45 Å), −0.5; none at 4.50 Å, all at 4.81 Å and none at 8.45 Å, −0.5; all at 4.50 Å, all at 4.81 Å and all at 8.45 Å, −0.3; all at 4.50 Å, all at 4.81 Å and none at 8.45 Å, −0.3; parallel, 0. With the full k-points, and relaxed only where that promised a gain, this state lies 0.5 meV per Gd below parallel spins. Relaxing this order promised next to no gain, so its structure is the one to which the parallel start relaxed.", "Band gap (rev-vdW-DF2): 1.41 eV, direct, at Γ. The conduction bands are as low at the zone-boundary point k = (0, 0.5, 0), to within 0.01 eV. Here k is in the reciprocal axes of the conventional cell."]}, "run_times": {"this_calculation": ["The learned potential PET-OMat, first guess at the structure, which DFT may not use (100 atoms): 11 s on 4 vCPUs (AMD EPYC).", "VASP, rev-vdW-DF2 single point, 8 runs (100 atoms, spin-polarised): from 37 min (4 k-points, light settings) to 98 min (12 k-points) on 32 vCPUs, summing to 7.7 h.", "The learned potential PET-OMat, finite-difference Hessian to precondition DFT's relaxation (100 atoms): 25 s on 4 vCPUs (AMD EPYC).", "VASP, rev-vdW-DF2 relaxation (100 atoms, 4 k-points, spin-polarised, 4 steps): 3.6 h on 32 vCPUs (AMD EPYC).", "VASP, rev-vdW-DF2 single point with band energies (100 atoms, 12 k-points, bands at 29 k-points, spin-polarised): 6.1 h on 32 vCPUs (AMD EPYC).", "Together these used 555 vCPU-hours."]}}